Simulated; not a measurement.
{"formula": "Na2CrH2F8", "space_group": "C2/m", "property": "effective masses", "method": {"name": "r²SCAN+U without spin–orbit coupling or phonons, as the bare bands' conductivity masses, averaged over each edge's carriers at 300 K", "program": "The DFT code and BoltzTraP2 26.3.1"}, "notes": ["A carrier's mass is the harmonic mean over directions.", "The distance to the next band is the least at one k-point, among the states within 0.1 eV of the edge.", "A density-of-states mass is that of one band with both spins which would hold as many carriers.", "The moments are held in their order, which a real crystal may have lost at 300 K. Another order, even of nearly the same energy, can halve or double a heavy mass.", "Values are capped at 50 mₑ. A heavier mass is only rough, and the interpolation's noise can make it far too light.", "These masses can depend strongly on the U, and with the same U two codes differed by a quarter in one of our tests. Real carriers in such a crystal may hop as small polarons, which are left out.", "Coordinates of k are in the reciprocal axes of the conventional cell.", "The remaining notes are on the crystal's structure and ground state.", "In our tests on five chlorides and bromides, the gap in r²SCAN with a U was up to 1.5 eV too narrow. We have tested no fluoride, whose gap may be several eV too narrow.", "r²SCAN+U can choose the wrong magnetic order, or give one to a crystal that really has none."], "caution": "Some of these results are doubtful; see the notes after them.", "values": {"electron_mass_mₑ": "over 50", "electron_masses_by_direction_mₑ": {"along b": "over 50", "at 17° from the normal to the ab plane": "over 50", "at 17° from a": "over 50"}, "electron_density_of_states_mass_mₑ": 20, "effective_density_of_conduction_states_at_300_K_per_cm3": 2.2e+21, "conduction_bottom_at": "zone-boundary point k = (0, 1, 0)", "distance_to_the_next_conduction_band_of_its_spin_eV": 2.47, "distance_to_the_conduction_bottom_of_the_other_spin_eV": 1.47, "hole_mass_mₑ": 16, "hole_masses_by_direction_mₑ": {"at 10° from c": 9.1, "along b": 26, "at 10° from the normal to the bc plane": 29}, "hole_density_of_states_mass_mₑ": 12, "effective_density_of_valence_states_at_300_K_per_cm3": 1e+21, "valence_top_at": "zone-boundary point k = (0, 1, 0)", "distance_to_the_next_valence_band_of_its_spin_eV": 0.01, "distance_to_the_valence_top_of_the_other_spin_eV": 1.48}, "structure": {"cell": {"a": 7.347, "b": 7.891, "c": 5.361, "beta": 115.1}, "sites": [["Na", "4g", 0, 0.2622, 0], ["Cr", "2c", 0, 0, 0.5], ["H", "4i", 0.3446, 0, 0.2768], ["F", "4i", 0.142, 0, 0.2784], ["F", "4i", 0.4577, 0, 0.2298], ["F", "8j", 0.1606, 0.1618, 0.7236]], "relaxed_in": "r²SCAN+U (U = 1 eV on Cr)", "starting_structure": "a calculated one from the Materials Project"}, "ground_state": {"method": "r²SCAN+U", "program": "dft", "energy_above_hull_meV_per_atom": 0, "magnetic_order": "ferromagnetic", "kind_of_order_is_decided_in_this_method": false}, "notes_on_the_results": {"notes": ["Electrons, whose edge lies at the zone-boundary point k = (0, 1, 0): 52 mₑ along b, 66 at 17° from the normal to the ab plane and 2600 at 17° from a, with a harmonic mean of 87. Their density-of-states mass, that of one band with both spins which would hold as many carriers as all their valleys do, is 19.7 mₑ. At the edge's own wavevector, the next band of its spin lies 2.76 eV higher. Among the states within 0.1 eV of the edge, that vertical distance falls to about 2.47 eV. The other spin's edge lies about 1.47 eV higher.", "The gap of these bands, 1.39 eV, is well under HSE06's, 3.40, but HSE06 can overstate the gaps of such compounds, so either may be the nearer.", "The remaining notes are on the crystal's structure and ground state.", "The magnetic order is undecided, since the lowest states are too close to rank with confidence.", "The gap depends on the order: in r²SCAN+U and on the same k-points, another state, with opposed spins and no net moment, has a gap that is 0.07 eV wider."], "on_the_method": {"known_error": "We have no test on magnets or on bands as narrow as its electrons' and holes', whose masses depend strongly on the functional and the U, and whose real carriers often hop as small polarons."}}, "run_times": {"this_property": ["r²SCAN+U single point with band energies, 4 runs (13 atoms, 288 k-points, spin-polarised): from 12 s (bands at 114 k-points) to 23 s (bands at 320 k-points) on 16 vCPUs (AMD EPYC), summing to 73 s.", "BoltzTraP2, band interpolation and Boltzmann transport (13 atoms, 3 bands, 375 irreducible k-points): 3 s on 4 vCPUs (AMD EPYC).", "Together these used 20 vCPU-minutes."]}}